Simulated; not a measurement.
{"step": "HF* → F* + H*", "covered_by": "F*, 12 in the cell, or 10.7 a nm²", "face": "Mo(110)", "about": "Part of a network of reactions for the thermal atomic layer deposition of Mo on itself. The slab was cut from the crystal at rev-vdW-DF2's lattice (a = 3.149 Å), and is 6.7 Å thick, with its lowest 50% of atoms held. In rev-vdW-DF2's tests of this slab with Cl, CO and an adatom, a finer k-mesh than the energies' moved an energy of adsorption by up to 0.03 eV (1.5%), a wider cell (where the site was the same) by 0.02 eV (0.8%), and more held layers by 0.02 eV (0.9%), where the percentages are of those energies' mean size. ", "method": "Plane-wave PAW DFT in our DFT code. rev-vdW-DF2 made the structures and vibrations, from starts that learned potentials proposed, and r²SCAN+rVV10, optB88-vdW and RPBE are single points on those structures. optB88-vdW is close kin to rev-vdW-DF2, so their agreement shows little. RPBE has no dispersion, so it binds large fragments too weakly, to the slab and to each other. A star marks what is adsorbed. Energies are electronic, with no zero-point energy unless they say so. PET-MAD ran with D3 dispersion. The slab is Mo64, with its lowest 32 atoms held, in a cell of 1.12 nm² by 22.5 Å, with a dipole correction. Its k-mesh is 2×2 shifted for structures and 3×3 for energies, which are extrapolated from a Gaussian smearing of 0.2 eV. Each energy had a search for lower electronic states. rev-vdW-DF2's also tested for a magnet, and the other methods have spin only where it found one. In a bond or a structure the slab's atoms are marked (s) and the layer's (l), and z is from the slab's highest atom under the layer alone. Atoms count as bonded within 1.22 times the sum of their covalent radii plus 0.1 Å, and hollows of different stacking aren't told apart. Wavenumbers are with the slab held still, so by the reduced mass the stretch of a bond to one of its atoms is too low, by up to about half where that atom is much the lighter. The layer is held still too, so the stretch of a heavy atom's bond to one of its light atoms can be several times too low. The layer's copies are spectators, and whatever the equation names is added to them. Every structure has that same count, which stay whole on the slab but are arranged anew, and its energy is taken against the layer alone, as its own search arranged it, which needn't be the lowest way. What is added can squeeze the spectators into the rest of a small cell, which can cost more than on a wide face at this coverage. Only a metal atom that is added, bare or in a complex, may bond to spectators, and not if one of its ligands is their like. Any other bond to one counts as another species, and so as another step. Whether such a layer would form, or last at a process's temperature, isn't tested here. Each reactant and product is at its lowest found, in a cell of its own with the whole layer.", "the_layer_alone_in_rev-vdW-DF2": {"copies_by_their_bonds": {"F to 3 Mo": 8, "F to 2 Mo": 4}}, "search": "The learned potential PET-MAD began 18 scans and 40 guesses with the bonds half made, tried tops in 112 further arrangements of the spectators, and refined the lowest. DFT tried 3 of its lowest paths, and a lower one may exist. Moves between sites, of the spectators too, are taken to be faster than the step.", "known_errors": ["Against 15 barriers of small molecules on Ru, Rh, Ir and NiAl, derived from measurements (three are those of functionals that match molecular beams, one of them RPBE), the mean absolute error was 0.41 eV (46% of the mean size) in rev-vdW-DF2, 0.50 (55%) in r²SCAN+rVV10, 0.35 (39%) in optB88-vdW and 0.16 (18%) in RPBE. On average rev-vdW-DF2 put the 7 from the gas 0.56 eV (77%) too low, the 5 splittings on the surface 0.29 eV (31%) too low and the 3 recombinations 0.28 eV (22%) too high. In rev-vdW-DF2, 29 differences between them of over 0.2 eV (0.87 on average) were 58% off, and 86% had the right sign. So rev-vdW-DF2 missed our pass mark (0.2 eV and 25%, with differences under 50% off and 85% right in sign). RPBE met it. Trends between faces are barely tested. No measured case had a halogen, a precursor or a large ligand, or was on Mo or a silicide.", "That check is of clean faces. Among spectators only two values were checked, water's binding among O on Ru and CO's barrier to burning among O on Rh (with 0.44 of a layer, against the measured 0.5), and the mean absolute error was 0.18 eV (20% of the mean size) in rev-vdW-DF2, 0.33 (37%) in r²SCAN+rVV10, 0.18 (21%) in optB88-vdW and 0.27 (30%) in RPBE. These are too few for a pass.", "A lower arrangement may exist. A fragment that is no step's reactant has seldom had such a start.", "Of 161 random states and tops on covered faces, a search twice as long from another seed found one lower by over 0.1 eV for 29 (18%), by 1.12 eV at most, and only a higher one for 25. It found one for 1 of the 2 that had none.", "In 14 random cases with no spin in the narrower cells, VASP's r²SCAN+rVV10 gave the saddles' heights over their two ends within 0.008 eV of this program's on average (1.0% of their mean size), and 0.04 eV at worst."], "outcome": "The top is a saddle that was converged on DFT's forces, with a negative curvature along its mode. DFT relaxations from its two sides gave the structures before and after it. Those could stop at 0.05 eV/Å, so either may be a shelf and no true minimum.", "top_above_the_reactants_eV": {"covered": {"rev-vdW-DF2": 0.46, "r²SCAN+rVV10": 0.48, "optB88-vdW": 0.51, "RPBE": 0.49, "range": "0.05 eV, 10% of their mean size (0.05 eV without RPBE)"}, "clean": {"rev-vdW-DF2": 0.1, "r²SCAN+rVV10": 0.11, "optB88-vdW": 0.11, "RPBE": 0.16}}, "top_above_the_free_molecule_eV": {"covered": {"rev-vdW-DF2": -0.04, "r²SCAN+rVV10": -0.16, "optB88-vdW": -0.02, "RPBE": 0.41, "range": "0.57 eV, 362% of their mean size (0.14 eV without RPBE)", "signs": "differ, but only by RPBE's"}, "clean": {"rev-vdW-DF2": -0.21, "r²SCAN+rVV10": -0.29, "optB88-vdW": -0.21, "RPBE": 0.11}}, "top_above_the_products_eV": {"covered": {"rev-vdW-DF2": 1.63, "r²SCAN+rVV10": 1.72, "optB88-vdW": 1.68, "RPBE": 1.65, "range": "0.09 eV, 5% of their mean size (0.09 eV without RPBE)"}, "clean": {"rev-vdW-DF2": 1.78, "r²SCAN+rVV10": 1.99, "optB88-vdW": 1.84, "RPBE": 1.62}}, "reaction_energy_eV": {"covered": {"rev-vdW-DF2": -1.17, "r²SCAN+rVV10": -1.24, "optB88-vdW": -1.17, "RPBE": -1.16, "range": "0.08 eV, 7% of their mean size (0.07 eV without RPBE)", "signs": "agree"}, "clean": {"rev-vdW-DF2": -1.68, "r²SCAN+rVV10": -1.88, "optB88-vdW": -1.73, "RPBE": -1.46}}, "rise_of_the_top_from_the_clean_face_eV": {"rev-vdW-DF2": 0.18, "r²SCAN+rVV10": 0.13, "optB88-vdW": 0.19, "RPBE": 0.29, "range": "0.16 eV, 81% of their mean size (0.06 eV without RPBE)", "signs": "agree"}, "rates": {"about": "By transition-state theory, at kT/h over the highest in free energy of the top and the two sides, with no tunnelling, diffusion or count of equivalent paths. Where two fragments meet, a constant is per site, and is to be multiplied by both coverages. The adsorbate's atoms vibrate harmonically on a rigid slab, with imaginary modes and those under 50 cm⁻¹ raised to that, which understates the entropy of what is loosely bound. They leave out the layer's own vibrations and the entropy of its arrangements.", "°C": [200, 300, 400], "forward": {"rev-vdW-DF2_zero_point_change_to_the_top_eV": -0.16, "rev-vdW-DF2_prefactor_over_the_top_at_300_°C_per_s": "1.3e+13", "log10_rate_constant_per_s": {"rev-vdW-DF2": [9.8, 10.4, 10.9], "r²SCAN+rVV10": [9.6, 10.3, 10.8], "optB88-vdW": [9.3, 10.1, 10.6], "RPBE": [9.5, 10.2, 10.7], "range": [0.5, 0.3, 0.3], "range_without_RPBE": [0.5, 0.3, 0.3]}}, "backward": {"rev-vdW-DF2_zero_point_change_to_the_top_eV": -0.08, "rev-vdW-DF2_prefactor_over_the_top_at_300_°C_per_s": "2.3e+13", "log10_rate_constant_per_s": {"rev-vdW-DF2": [-3.2, -0.3, 1.8], "r²SCAN+rVV10": [-4.2, -1.1, 1.1], "optB88-vdW": [-3.8, -0.7, 1.4], "RPBE": [-3.4, -0.4, 1.7], "range": [1.0, 0.8, 0.7], "range_without_RPBE": [1.0, 0.8, 0.7]}}, "from_the_gas": {"about": "Of an ideal gas that is trapped at every collision, and then either leaves or takes this step, on 15 sites a nm². It assumes a free way to where the path begins, which may be a ready hole in the layer, so the real chance may be orders of magnitude lower.", "collisions_per_site_and_s_at_10_Pa": [18000.0, 16000.0, 15000.0], "log10_chance_per_collision_if_the_way_in_is_free": {"rev-vdW-DF2": [-1.1, -1.3, -1.4], "r²SCAN+rVV10": [-0.2, -0.4, -0.6], "optB88-vdW": [-1.3, -1.4, -1.5], "RPBE": [-5.8, -5.2, -4.7], "range": [5.6, 4.8, 4.1], "range_without_RPBE": [1.1, 1.0, 0.9]}}}, "in_rev-vdW-DF2": {"apart": {"HF*": "F to 1 Mo", "F*": "F to 3 Mo", "H*": "H to 3 Mo"}, "along_the_path": {"before": {"eV_against_the_top_on_the_structures_mesh": -0.42, "parting_F1–H2_Å": 0.99, "bonded": "F to 1 Mo"}, "top": {"eV_against_the_top_on_the_structures_mesh": 0.0, "parting_F1–H2_Å": 1.17, "bonded": "F to 1 Mo"}, "after": {"eV_against_the_top_on_the_structures_mesh": -1.52, "parting_F1–H2_Å": 2.8, "bonded": "F to 2 Mo; H to 3 Mo"}}, "at_the_top": {"bonds_to_the_slab_Å": {"F1–Mo(s)": [2.21]}, "own_bonds_Å": {"F1–H2": 1.17}, "bader_charge_e": -0.39, "bader_charges_e": {"F1": -0.65, "H2": 0.26}, "work_function_eV": {"the_layer_alone": 5.59, "with_it": 5.76}, "wavenumbers_cm-1": "906i 116 167 406 795 1073", "to_the_nearest_spectators_Å": ["H2–F(l) 2.60", "F1–F(l) 2.87", "F1–F(l) 2.90"], "structure_Å": "F1 0.00 0.00 2.04; H2 0.22 1.00 1.48; Mo(s) -0.04 -0.50 -0.11; F(l) 2.81 1.20 1.35; F(l) -2.32 -1.64 1.62; F(l) -2.56 1.14 1.31"}}, "doubts": ["The barrier to getting through the layer from the gas has no estimate here, and may be what limits this step."], "notes_on_the_results": {"doubts": ["In rev-vdW-DF2 1 of 5 starts of HF* didn't stay as they were. The lowest of those bonded to a spectator, or changed or pushed off one, 0.10 eV above the given state."]}, "run_times": ["a search for a fragment's layers with the learned potential PET-MAD (90 atoms): 5,253 s on 16 vCPUs (AMD EPYC).", "anneals by molecular dynamics, and relaxations with a learned potential, and not DFT (76 atoms): 202 s on one shared H100.", "relaxations with a learned potential, and not DFT (76 atoms): 2 s on one shared H100.", "rev-vdW-DF2 relaxation of a slab in our DFT code, 5 runs (76 atoms): 44 to 74 s each on 16 vCPUs (AMD EPYC).", "rev-vdW-DF2 single point on a slab in our DFT code, with a search for lower electronic states, 3 runs (76 to 78 atoms): 23 to 514 s each on 16 vCPUs (AMD EPYC, Intel Xeon).", "a search for a fragment's poses with the learned potential PET-MAD (66 atoms): 83 s on 16 vCPUs (AMD EPYC).", "a search for a step's saddles with the learned potential PET-MAD, 2 runs (66 to 78 atoms): 388 to 1,221 s each on 16 vCPUs (AMD EPYC).", "a search for a fragment's poses among spectators with the learned potential PET-MAD (78 atoms): 260 s on 16 vCPUs (AMD EPYC).", "rev-vdW-DF2 search for a saddle and its ends in our DFT code, with the learned potential PET-MAD choosing the steps (78 atoms): 3,500 s on 16 vCPUs (Intel Xeon).", "r²SCAN+rVV10 single point on a slab in our DFT code, with a search for lower electronic states, 2 runs (76 to 78 atoms): 183 to 389 s each on 16 vCPUs (Intel Xeon).", "optB88-vdW single point on a slab in our DFT code, with a search for lower electronic states, 2 runs (76 to 78 atoms): 45 s each on 16 vCPUs (AMD EPYC).", "RPBE single point on a slab in our DFT code, with a search for lower electronic states, 2 runs (76 to 78 atoms): 31 to 103 s each on 16 vCPUs (AMD EPYC, Intel Xeon).", "rev-vdW-DF2 force constants of an adsorbate by finite differences in our DFT code (78 atoms): 162 s on 16 vCPUs (AMD EPYC)."]}